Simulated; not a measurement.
{"formula": "Sc5Si3", "space_group": "P6_3/mcm", "property": "relaxed structure and ground state", "method": {"name": "PBE", "program": "VASP 6.6.1", "in_general": "The crystal is relaxed with density functional theory in VASP, a plane-wave PAW code, using PBE, a GGA functional, with spin. DFT starts from a learned potential's guess (PET-MAD or PET-OMat) where that lies near the starting structure, and from the starting structure too where the guess goes far. A few collinear magnetic orders are tried wherever a moment survives, and the relaxation keeps the starting symmetry unless such an order lowers it. All this is at 0 K, for perfectly ordered crystals, without zero-point energy, spin–orbit coupling, a Hubbard U or long-range dispersion forces. VASP gives the energies, forces and stresses, and our own optimiser moves the atoms and the cell, with the stress corrected for the finite cutoff."}, "values": {"volume_Å3_per_atom": 19.67, "density_g_per_cm3": 3.26, "formation_energy_eV_per_atom": -0.771, "band_gap_eV": 0.0, "magnetic_order": "none"}, "structure": {"cell": {"a": 7.896, "c": 5.829}, "sites": [["Sc", "4d", "1/3", "2/3", 0], ["Sc", "6g", 0.2421, 0, 0.25], ["Si", "6g", 0.6051, 0, 0.25]], "relaxed_in": "PBE", "starting_structure": "a calculated one from the Materials Project", "before_relaxation": {"space_group": "P6_3/mcm", "cell": {"a": 7.895, "c": 5.845}, "sites": [["Sc", "4d", "1/3", "2/3", 0], ["Sc", "6g", 0.2415, 0, 0.25], ["Si", "6g", 0.6053, 0, 0.25]]}}, "notes_on_the_results": {"notes": ["Relaxed Sc₅Si₃: space group P6_3/mcm, 16 atoms in the primitive cell, 19.67 Å³ per atom, 3.26 g/cm³", "Neighbours: Sc1 has 6 Si at 2.83 Å and 8 Sc (2 at 2.91 and 6 at 3.39 Å). Sc2 has 5 Si (2 at 2.72, 1 at 2.87 and 2 at 3.15 Å) and 10 Sc (2 at 3.31, 4 at 3.39 and 4 at 3.49 Å). Si has 9 Sc at 2.72 to 3.15 Å. The shortest Si–Si distance is 3.35 Å.", "Formation energy: −0.771 eV per atom, from hcp Sc (space group P6_3/mmc) and Si (space group Fd-3m).", "Magnetism: no moments. No lower state came from starting with parallel spins.", "Band gap (PBE): none, so it is a metal. The density of states at the Fermi level, averaged over about 0.1 eV, is 0.68 per eV per atom."]}, "run_times": {"this_calculation": ["VASP, PBE single point, 4 runs (16 atoms): from 66 s (96 k-points, light settings) to 88 s (36 k-points, spin-polarised, light settings) on 32 vCPUs, summing to 5.0 min.", "The learned potential PET-OMat, finite-difference Hessian to precondition DFT's relaxation (16 atoms): 9 s on 4 vCPUs (Intel Xeon).", "VASP, PBE relaxation (16 atoms, 80 k-points, 2 steps): 1.7 min on 32 vCPUs (AMD EPYC).", "VASP, PBE single point with band energies (16 atoms, 175 k-points, bands at 64 k-points): 3.3 min on 32 vCPUs (Intel Xeon).", "Together these used 5.4 vCPU-hours."]}}